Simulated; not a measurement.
{"formula": "AgCd2InS4", "space_group": "I-42m", "property": "second-order optical susceptibility", "method": {"name": "r²SCAN perturbation theory to third order, for the electrons at low frequency with the ions held, on the structure from r²SCAN+rVV10", "program": "The DFT code, with our own scripts for the figures over directions", "known_error": "In our tests on CdTe, ZnGeP₂, GaAs and ZnO, whose gaps in r²SCAN are under 1.5 eV, the largest entries were 1.2, 1.2, 1.35 and 3.2 times those measured with infrared light (ZnO's by Zu et al., arXiv:2304.14532), and a smaller entry was far rougher."}, "notes": ["The response has local fields but no excitons, and keeps r²SCAN's own gap, which is about 1.1 eV on its k-mesh, though a mesh can miss the band edges.", "d is half of χ⁽²⁾, in Voigt's notation with x, y and z along a, b and c. Symmetry, and Kleinman's at low frequency, gives the entries that aren't listed, and all change sign in the inverted crystal.", "A powder's d is Kurtz and Perry's root mean square over orientations, which ignores phase matching. The largest d is a size, without its sign.", "Miller's ratio is the powder's d over the cube of the mean linear susceptibility.", "A direction in square brackets is a lattice vector's.", "The remaining notes are on the crystal's structure and ground state.", "r²SCAN+rVV10 puts Cu's and Ag's filled d levels too high, so such a compound's gap is typically 0.6 to 1.1 eV too narrow, and can close."], "values": {"powder_d_pm_per_V": 11.0, "largest_d_with_pump_and_harmonic_polarised_alike_pm_per_V": 15.0, "light_polarised_for_that_d": "along [221]", "d_pm_per_V": {"d14": -13.0}, "refractive_indices_for_light_polarised": {"across c": 2.451, "along c": 2.438}, "miller_ratio_pm_per_V": 0.089}, "structure": {"cell": {"a": 5.864, "c": 11.463}, "sites": [["Ag", "2a", 0, 0, 0], ["Cd", "4d", 0, 0.5, 0.25], ["In", "2b", 0, 0, 0.5], ["S", "8i", 0.2444, 0.2444, 0.377]], "relaxed_in": "r²SCAN+rVV10", "starting_structure": "a calculated one from the Alexandria database"}, "ground_state": {"method": "r²SCAN+rVV10", "program": "dft", "energy_above_hull_meV_per_atom": 5, "magnetic_order": "none"}, "run_times": {"this_property": ["r²SCAN DFPT Raman tensors and χ⁽²⁾ with their ground state (8 atoms, 4×4×4 k-mesh, 9×9×9 k-mesh for the density and further k-points of its own for the field's response): 6.1 min on 16 vCPUs (AMD EPYC)."]}}